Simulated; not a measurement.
{"formula": "Y3Au4Al2", "space_group": "Amm2", "property": "optical response and colour of a metal", "method": {"name": "r²SCAN", "program": "dft", "known_error": "In our tests on 21 metals, its reflectance near 633 nm missed the measured one by 4 percentage points in the median, but by 19 to 28 in copper, TiN and AuAl₂, and in an earlier test by 38 in VN."}, "notes": ["The spectrum is that of independent particles, without local fields or spin–orbit coupling. The free electrons' damping isn't calculated, but taken as 0.1 eV. The transitions between bands are smeared by 0.1 eV, and their lifetimes, which would smooth peaks and dips, are left out.", "A reflectance is a flat surface's at normal incidence, and the colour is that of its mirror reflection in daylight. They and ε are means over polarisations. The film is free-standing and has that mean ε, and the sunlight is AM1.5G. The sphere is far smaller than the wavelength, and a value for a range is a mean over photon energy.", "r²SCAN puts the filled d bands of Au too high, so any transitions from them begin too low, in a true metal by some tenths of an eV.", "The lowest plasmon is taken as the first energy at which ε₁ rises through zero with an ε₂ under 2, or under 5 if that zero is sharp. The strongest peak of energy loss can lie far higher. Over 8 eV ε₁ often grazes zero, so the plasmon can be many eV wide, and another zero could have counted. Its energy hasn't been tested against measurement."], "values": {"unscreened_plasma_energy_of_free_electrons_eV": 3.9, "least_unscreened_plasma_energy_over_polarisations_eV": 2.92, "polarisation_of_plasmon_and_onset": "along a", "lowest_plasmon_eV": 12.6, "interband_onset_eV": null, "reflectance_percent": {"450 nm": 53, "550 nm": 53, "633 nm": 55, "650 nm": 55}, "permittivity_at_633_nm": {"ε1": -2.4, "ε2": 18}, "interband_ε2": {"0.5 eV": 70, "0.75 eV": 40, "1 eV": 24, "1.25 eV": 22, "1.5 eV": 21, "2 eV": 17, "3 eV": 11, "5 eV": 6.6}, "plasmonic_quality_−ε1/ε2_at_633_nm": 0.13, "colour_CIELAB": {"L*": 78, "a*": 1, "b*": 1, "C*": 1}, "sunlight_absorbed_by_an_opaque_piece_percent": 41, "daylight_through_a_10_nm_film_percent": 27, "width_of_hyperbolic_range_eV": 0.0, "absorption_of_a_small_sphere_in_water_um2_per_um3": {"400 to 700 nm": 19, "700 to 1350 nm": 6.2}, "mean_interband_ε2_from_800_to_2500_nm": 31}, "structure": {"cell": {"a": 3.933, "b": 12.636, "c": 7.598}, "sites": [["Y", "2a", 0, 0, 0], ["Y", "4d", 0, 0.1923, 0.3663], ["Au", "2a", 0, 0, 0.6083], ["Au", "2b", 0.5, 0, 0.315], ["Au", "4e", 0.5, 0.178, 0.0609], ["Al", "4e", 0.5, 0.1235, 0.7059]], "relaxed_in": "r²SCAN", "starting_structure": "a calculated one, made by putting other elements into a structure from the Materials Project or the Crystallography Open Database and relaxing it with the learned potential PET-OMat"}, "ground_state": {"method": "r²SCAN", "program": "dft", "energy_above_hull_meV_per_atom": 17, "magnetic_order": "none"}, "notes_on_the_results": {"notes": ["The free electrons' plasma energy is 3.90 eV (5.2 along a, 3.2 along b and 2.9 along c). The plasmon is given for light polarised along a, where the crystal conducts best. That polarisation's ε₁ first rises through zero at 4.10 eV, but with an ε₂ of 7.3 that is too damped to count as a plasmon. The lowest zero that is sharp, or has little loss, is the plasmon at 12.60 eV.", "For light polarised along a, the ε₂ of the transitions between bands is already over 1 at 0.3 eV, the lowest energy that is looked at, so no onset is given. A clear window, in which it stays under 1 just above the plasmon, is looked for only where the plasmon lies under 5 eV.", "At 633 nm, by axis, ε is −6.3 + 19i along a, −2.4 + 18i along b and 1.6 + 17i along c. Depending on the polarisation, it reflects 60% along a, 55% along b and 50% along c, a contrast of 10 points.", "The absorption of a small sphere of it in water has no strong, clear peak between 0.5 and 5 eV, but rises to 68 μm² per μm³ by 5 eV. The sphere's plasmon needs ε₁ near −3.5 and a small ε₂.", "From 1.02 eV to 2.67 eV, ε₁ is negative for one polarisation and positive for another, and that is the widest of several such stretches. But to count as hyperbolic it has to be larger in size than ε₂ in both, and no such range is 0.05 eV wide. Within that stretch it comes nearest at 2.20 eV, where ε is −6.3 + 11i along a, 0.66 + 19i along b and 3.7 + 17i along c.", "The remaining notes are on the crystal's structure and ground state.", "Another structure of this formula, one from Alexandria in space group C2/m, lies 6 meV per atom below the crystal."]}, "run_times": {"this_property": ["r²SCAN single point with independent-particle optics (9 atoms, 324 k-points, 130 bands, k·p interpolation between the k-points): 2.3 min on 4 vCPUs (AMD EPYC)."]}}